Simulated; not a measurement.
{"formula": "CoPdO2", "space_group": "R-3m", "property": "surface energy and work function", "of": {"face": "(1 0 -1 1)", "termination": "half a plane of Pd, with O at 0.27 Å beneath it as cut"}, "method": {"name": "r²SCAN+U (U = 2.3 eV on Co) on a slab", "program": "dft", "known_error": "In our r²SCAN tests, work functions were 0.2 eV too low on average and up to 0.7 (37 faces of 16 crystals), and five elements' mean surface energies within 21% of measurement; compounds' are untested. No slab in those tests had a U."}, "notes": ["The slab has no spin, so any moment that Co would take up at the face is left out.", "The surface stress is rough: in our test on one face of a metal, it went from 0.8 to 1.9 N/m with the mesh and the thickness.", "The cut leaves half of one plane on each side, and a face that ends in a whole plane can have very different values.", "The cut breaks 11.8 Co–O (1.90 Å), 11.8 Pd–Pd (2.83 Å) and 5.9 Pd–O (1.99 Å) bonds per nm², for the two new faces together.", "With a U, the d or f electrons at a face may have several states, and no other was sought."], "caution": "Some of these results are doubtful; see the notes after them.", "values": {"surface_energy_J_per_m2": 2.21, "work_function_eV": 5.55, "tensile_surface_stress_averaged_over_directions_N_per_m": 1.5, "outer_atoms_move_out_from_slab_middle_A": {"Pd": -0.09}}, "measured": ["Measured on CoPdO2 (R-3m): work function 7.8 eV (single crystal, (0001) face, scanning tunnelling microscopy)."], "structure": {"cell": {"a": 2.829, "c": 17.763}, "sites": [["Co", "3a", 0, 0, 0], ["Pd", "3b", 0, 0, 0.5], ["O", "6c", 0, 0, 0.3877]], "relaxed_in": "r²SCAN+U (U = 2.3 eV on Co)", "starting_structure": "a calculated one from the Materials Project", "slab": {"atoms": 48, "thickness_A": 14.6, "surface_cell": {"a": 2.83, "b": 11.95, "gamma": 90.0}}}, "ground_state": {"method": "r²SCAN+U", "program": "dft", "energy_above_hull_meV_per_atom": 0, "magnetic_order": "none"}, "notes_on_the_results": {"notes": ["Relaxing forms new Pd–O bonds of 2.00 Å in place of severed ones.", "It moves O atoms by up to 2.0 Å, so the values are of a face that has rearranged, and may no longer end as it was cut.", "The slab is bare and stoichiometric. A learned potential (PET-OMat) chose its cut and starting positions, from which r²SCAN+U relaxed it. A reconstruction may have been missed, and no other thickness was tried.", "The remaining notes are on the crystal's structure and ground state.", "The crystal comes out as a metal with its U, which suits insulators: a U favours moments, and an order of charges or orbitals that would open a gap can be missed."]}, "run_times": {"this_property": ["The learned potential PET-OMat, first guess at the structure, which DFT may not use (4 atoms): 13 s on 4 vCPUs (AMD EPYC).", "The learned potential PET-OMat, screening and relaxations of candidate slabs, 3 runs (at most 112 atoms): from 41 s (1 face) to 2.7 min (12 faces) on 16 vCPUs (AMD EPYC), summing to 4.8 min.", "r²SCAN+U relaxation in a fixed cell, 3 runs (cell with vacuum): from 26 s (12 atoms, 169 k-points, 4 steps) to 24 min (48 atoms, 52 k-points, 7 steps) on 16 vCPUs (AMD EPYC), summing to 26 min.", "r²SCAN+U single point, 3 runs: from 57 s (8 atoms, 2,700 k-points) to 11 min (48 atoms, 100 k-points, cell with vacuum) on 16 vCPUs (AMD EPYC), summing to 13 min.", "r²SCAN+U single point, 3 runs: from 36 s (4 atoms, 4,400 k-points) to 87 s (12 atoms, 400 k-points, cell with vacuum) on 4 vCPUs (AMD EPYC), summing to 3.3 min.", "Together these used 12 vCPU-hours.", "These runs were for 3 cuts of its faces together."]}}